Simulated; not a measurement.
{"formula": "Li5SiP3", "space_group": "Cc", "property": "band gap", "method": {"name": "HSE06, without phonons or spin–orbit coupling, but for the values that name the coupling", "program": "dft", "known_error": "In our tests on 150 semiconductors to which it gave 1 to 4 eV, HSE06 missed the measured gap by 0.3 eV on average, and was up to about 1 eV too narrow in ionic ones."}, "notes": ["HSE06's band edges were sought on its k-mesh, at points where the ground state's bands lie at or near their edges, and where its own levels pointed to a narrower gap. So a place that symmetry doesn't fix is usually taken from those bands, and is only rough.", "Coordinates of k are in the reciprocal axes of the conventional cell."], "structure": {"cell": {"a": 12.791, "b": 5.922, "c": 8.636, "beta": 109.54}, "sites": [["Li", "4a", 0, 0.2115, 0], ["Li", "4a", 0.154, 0.2377, 0.355], ["Li", "4a", 0.1757, 0.2658, 0.8642], ["Li", "4a", 0.3238, 0.2359, 0.194], ["Li", "4a", 0.3392, 0.2605, 0.6928], ["Si", "4a", 0.4989, 0.1714, 0.0795], ["P", "4a", 0.156, 0.4893, 0.6019], ["P", "4a", 0.3424, 0.0095, 0.9482], ["P", "4a", 0.4985, 0.4593, 0.2326]], "relaxed_in": "r²SCAN", "starting_structure": "a calculated one from the Materials Project"}, "values": {"band_gap_eV": 2.01, "gap_type": "indirect, but nearly direct", "valence_top_at": "near k = (0.92, 0.4, 0.02)", "conduction_bottom_at": "near k = (0.68, 0.34, 0.09)", "least_direct_gap_eV": 2.03, "least_direct_gap_at": "near k = (0.93, 0.38, 0.01)", "band_gap_with_spin_orbit_eV": 2.01}, "ground_state": {"method": "r²SCAN", "program": "dft", "energy_above_hull_meV_per_atom": 33, "band_gap_eV": 1.57, "magnetic_order": "none"}, "notes_on_the_results": {"notes": ["At their nearest, the two edges' k-points lie 0.13 Å⁻¹ apart.", "Spin–orbit coupling doesn't change the gap in r²SCAN on this structure, and so is taken not to change HSE06's.", "The remaining notes are on the crystal's structure and ground state.", "The crystal lies 33 meV per atom above another structure of this formula, one from OQMD in space group P2_1/c."]}, "run_times": {"this_property": ["HSE06 single point with band energies (18 atoms, 30 k-points, bands at 7 k-points): 19 s on 16 vCPUs (AMD EPYC).", "r²SCAN+SOC single point with band energies (18 atoms, 30 k-points, with a search for the band edges over many further k-points): 47 s on 16 vCPUs (Intel Xeon).", "Together these used 18 vCPU-minutes.", "Of these, the runs added for a study of the band edges with spin–orbit coupling (methods run: r²SCAN+SOC) used 13 vCPU-minutes.", "A calculation may also rest on runs that weren't added for it."]}}